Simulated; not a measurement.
{"formula": "NiPdZn6", "space_group": "P4/mmm", "property": "relaxed structure and formation energy", "method": {"name": "r²SCAN", "program": "dft", "known_error": "On alloys and other crystals with few anions or none in our tests, it missed measured formation enthalpies by 0.05 eV per atom and volumes by 1.5% on average. Its competing phases and elements may have used any of our builds. Put on one zero, their energies agreed within 0.13 meV per atom in nine of ten, but about one magnetic run in fifty ended in another state."}, "notes": ["A learned potential took the relaxation's first steps, and DFT finished it. No distortion of lower symmetry was looked for, except any that an order of spins or orbitals brings, so the crystal may be unstable against one.", "The hull is built from a list of measured and predicted phases of these elements, in the same method. Most of those were relaxed by a learned potential and then loosely by DFT, which in a few left the potential's cell as it was.", "In our tests the cohesive energies of 22 transition metals missed by 0.4 eV per atom on average, and a compound carries its elements' errors in proportion.", "The states at the Fermi level are averaged over about 0.1 eV.", "A label such as Zn1 counts that element's sites, in the structure's order.", "The formation energy is relative to ferromagnetic fcc Ni, fcc Pd (ferromagnetic in r²SCAN, unlike the real metal; the moments lower that metal by about 10 meV per Pd atom) and hcp Zn.", "Our list of phases has no other structure of this formula, so none was compared."], "structure": {"cell": {"a": 3.761, "c": 7.478}, "sites": [["Ni", "1a", 0, 0, 0], ["Pd", "1b", 0, 0, 0.5], ["Zn", "1c", 0.5, 0.5, 0], ["Zn", "1d", 0.5, 0.5, 0.5], ["Zn", "4i", 0, 0.5, 0.2392]], "relaxed_in": "r²SCAN", "before_relaxation": {"source": "a calculated one from the Alexandria database", "space_group": "P4/mmm", "cell": {"a": 3.81, "c": 7.636}, "sites": [["Ni", "1a", 0, 0, 0], ["Pd", "1b", 0, 0, 0.5], ["Zn", "1c", 0.5, 0.5, 0], ["Zn", "1d", 0.5, 0.5, 0.5], ["Zn", "4i", 0, 0.5, 0.2394]]}}, "values": {"formation_energy_eV_per_atom": -0.255, "energy_above_hull_meV_per_atom": 35, "cohesive_energy_eV_per_atom": 2.45, "band_gap_eV": 0.0, "states_at_fermi_level_per_eV_per_atom": 0.31, "unenhanced_sommerfeld_coefficient_mJ_per_K2_per_mol_of_atoms": 0.74, "density_g_per_cm3": 8.75, "volume_Å3_per_atom": 13.22, "magnetic_order": "none", "dimensions_of_bonding": 3, "is_polar": false, "nearest_neighbours_Å": {"Ni–Zn": 2.6, "Zn–Zn": 2.6, "Pd–Zn": 2.66}, "neighbours": {"Ni": "12 Zn (8 at 2.60 and 4 at 2.66 Å) [cuboctahedron]", "Pd": "12 Zn (4 at 2.66 and 8 at 2.71 Å) [cuboctahedron]", "Zn1": "8 Zn at 2.60 Å and 4 Ni at 2.66 Å [cuboctahedron]", "Zn2": "4 Pd at 2.66 Å and 8 Zn at 2.71 Å [cuboctahedron]", "Zn3": "2 Ni at 2.60 Å, 8 Zn (2 at 2.60, 4 at 2.66 and 2 at 2.71 Å) and 2 Pd at 2.71 Å [cuboctahedron]"}, "shortest_distances_of_other_pairs_Å": {"Ni–Pd": 3.74, "Ni–Ni": 3.76, "Pd–Pd": 3.76}, "lowest_mixture_of_other_formulas": [{"formula": "PdZn3", "space_group": "I4/mmm", "share_of_atoms": 0.5, "formation_energy_eV_per_atom": -0.376, "structure_is_from": "the Materials Project"}, {"formula": "Ni16Zn53", "space_group": "Cmce", "share_of_atoms": 0.466, "formation_energy_eV_per_atom": -0.201, "structure_is_from": "the Materials Project"}, {"formula": "NiZn", "space_group": "P4/mmm", "share_of_atoms": 0.034, "formation_energy_eV_per_atom": -0.254, "structure_is_from": "the Materials Project"}], "energy_above_that_mixture_meV_per_atom": 35}, "notes_on_the_results": {"notes": ["No lower state came from starting with parallel or opposed spins."]}, "run_times": {"relaxation_and_ground_state": ["The learned potential PET-OMat, first guess at the structure, which DFT may not use (8 atoms): 13 s on 4 vCPUs (AMD EPYC).", "r²SCAN single point, 12 runs: from 6 s (8 atoms, 294 k-points, light settings) to 24 s (16 atoms, 196 k-points, spin-polarised, light settings) on 4 vCPUs (AMD EPYC), summing to 2.2 min.", "r²SCAN single point (16 atoms, 192 k-points, spin-polarised, light settings): 12 s on 16 vCPUs (AMD EPYC).", "r²SCAN relaxation (8 atoms, 384 k-points, 5 steps): 14 s on 4 vCPUs (AMD EPYC).", "r²SCAN single point with band energies (8 atoms, 432 k-points, bands at 205 k-points): 19 s on 4 vCPUs (AMD EPYC).", "Together these used 15 vCPU-minutes."]}}